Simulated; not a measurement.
{"film": "amorphous In–Zn oxide (In:Zn = 1:5)", "defect": "a proton", "series": "Protons in whole cells of amorphous In–Ga–Zn oxides, from film to film", "method": "Plane-wave PAW DFT in our DFT code, at the one k-point (¼, ¼, ¼) and at the film's own fixed lattice. r²SCAN found the structures, with the middle of a smooth cutoff at 330 eV in the searches and then at 540 eV. HSE06, DD-PBE0 and HISS are single points at those structures, at 510 eV. DD-PBE0 has 1/ε∞ = 0.253 of exact exchange, by the film's calculated ε∞, and HISS is a double range-separated hybrid. An even number of electrons was relaxed without spin, and then tested for a lower magnetic state in r²SCAN, but not in the hybrids. \"HSE06, relaxed\" has each structure converged again in HSE06. The search alone was at the k-point (½, ½, ½). A site is named by the metals about its O in the perfect film. The proton was relaxed from three starts on every O, and from more on the lower ones, with no anneal of the film. The hydride was relaxed in holes throughout the cell, and again about the lowest. A minimum or a hop wasn't kept if its atoms that move over 0.5 Å are 20 or more, and form a chain across the cell, and so join their own images. A glass can relax for good when it's disturbed. So at low or limiting minima the defect was undone and the film relaxed, and any gain of over 0.05 eV was added back there, and at each minimum that is nearer to that film than to the first. That test can miss a gain, so a low site may still owe some of its depth to one. It can also find a gain that a form hadn't taken, which puts that form too high. At −1, H was also searched throughout the cell as a hydroxyl beside two electrons that metals trap, mostly by drawing two metals together as the O between them made way. That search was at (¼, ¼, ¼), and passed over any form whose undoing left the glass itself lower. Each such form has its own correction for images. It had no hops, so how fast it arises is unknown. The table's energies are r²SCAN single points at 540 eV on the search's structures. An O's lowest minimum may also be one that the search for hops came upon, and the low sites were searched hardest. The cell's lowest were relaxed again at 540 eV. A linear fit of ours, of the hybrids' energies to interatomic distances, then picked any further minima of charge +1 that a hybrid might put under the lowest, and up to three of those were converged too. One was passed over if it lay in another relaxed film, or if its own or a neighbour's undoing showed a gain in r²SCAN, or by that fit one of over half its depth in a hybrid. No value is the fit's. A formation energy has the Fermi level at the same method's conduction edge, with the atoms at rest, counts O from ½O₂ and H from ½H₂, and has Kumagai and Oba's correction for a charge's images, as the mean over the cell's converged structures at that charge. The level is the Fermi level at which the lowest forms that were found at the two charges tie, wherever they lie in the cell. It's counted from that edge, so one in the gap is negative. Lengths, charges and harmonic wavenumbers are r²SCAN's. In, Ga and Zn count as bonded to O within 2.65, 2.35 and 2.5 Å, and to H within 2.45, 2.2 and 2.25. A bond to O is broken or made if it passes that by 0.15 Å on both sides.", "film's_making": "The film is modelled by 6 cubic, periodic and stoichiometric cells of 150 atoms, with no surface and no hydrogen of their own. A learned potential cooled each from a melt, at 30 K/ps from 1,900 to 700 K, at no pressure. Most compositions were cooled more slowly, but those like this one then tend to crystallise. 2 more of this film's cells were dropped for beginning to crystallise. r²SCAN relaxed the cells to zero pressure, though a cube keeps a shear stress of about 1 GPa, and aged them: it put a vacancy (neutral, and +2) or a proton at each O, or a hydride beside each metal atom, relaxed, undid that and relaxed again, and kept any form that was over 0.04 eV lower with no O–O or metal–metal bond. A wider search can still find lower ones. A sputtered or ALD film isn't made so, and its structure may differ.", "known_errors": "In six cells of different compositions, r²SCAN's search for the proton went on with more starts at every O and about 70% more hops, which lowered the lowest site in one, by 0.06 eV. An anneal by a learned potential, of 32 ps at up to 900 K, then led to a deeper site in two, by 0.12 and 0.18 eV (9 and 15% of the long-range barrier), or in all six, by up to 0.5, if changes that span the cell count. None of those cells was of lowered density. Some of a site's depth in a hybrid may be a gain of the film's that r²SCAN lacks. The remaining tests were of defects at single sites in such films. Forms in five compositions were relaxed again in cells eight times as large, in r²SCAN at the lower cutoff and with no new search. Some bare vacancies then gave their electrons to the band, and fell by 0.4 to 1.5 eV (30% of r²SCAN's gap or more), so the small cell can hold forms that a film wouldn't. They were all three neutral ones whose filled level lay within 0.3 eV of the conduction edge, three of 13 from there to 0.7, and seven of nine at +1 within 0.6, but none of 13 deeper forms. With electrons kept at the defect, 39 levels moved by 0.05 eV (root mean square; 4% of that gap), and 81 formation energies by 0.06, but 20 others, in which more than five atoms move over 0.5 Å, by 0.18 (15%). At the same structures, 16 r²SCAN levels differed in VASP by 0.04 eV, and 40 formation energies by 0.07 (root mean squares; 3 and 5% of the gap). From each method's conduction edge, 29 levels lay on average 0.57 eV higher in r²SCAN than in the RPA with G₀W₀'s edge, and 0.40 higher in HSE06 (19 and 14% of G₀W₀'s gap). DD-PBE0's and HISS's differed from the RPA's by 2 and 5% of it (root mean squares), though their gaps are 17% wider. Those tests were made before the hydroxyl was searched at −1. With about twice the starts its energy stayed within 0.05 eV at 17 of 24 sites, fell at six, by up to 0.3 eV (about 25% of r²SCAN's gap), and rose at one, by 0.4. A site then also starts from the whole cell's other minima, which lowered about one in eight, by a median of 0.3 eV and up to 1.2. Others may be missed by as much. In cells eight times as large, 20 forms with two electrons trapped beside one H were relaxed again too. Five of the nine whose filled level lay over r²SCAN's conduction edge or within 0.3 eV of it gave them to the band, but none of 11 deeper ones. With their electrons kept, their levels moved by 0.05 eV (root mean square; 3% of r²SCAN's gap). With the hydroxyl, 13 r²SCAN levels differed in VASP by 0.02 eV (2% of the gap), and 11 lay on average 0.57 eV over the RPA's, HSE06's 0.36 over, DD-PBE0's 0.04 under and HISS's 0.06 over (19, 12, 1 and 2% of G₀W₀'s gap). The correction for images puts its whole charge at the H, which by a model of two point charges lowers its level by about 0.02 eV.", "lab_check": "We found no measured thermodynamic level or formation energy of this defect in an amorphous film, so those and their trends with composition are unchecked. r²SCAN and HSE06 make H a shallow donor in crystalline ZnO, In₂O₃ and β-Ga₂O₃, as H or muonium is observed to be, while DD-PBE0 and HISS put its (+1/−1) level 0.3 eV under β-Ga₂O₃'s conduction edge. In dense amorphous InGaZnO₄ each method makes the lowest H⁺ stabler than the lowest H⁻ up to the conduction edge, in all eight cells, and in HSE06 no neutral atom was stable at any of 58 sites, as measured carriers and muons imply. A hydroxyl beside two trapped electrons, which was searched after that check, is stabler than the cell's lowest H⁺ at the edge in one of them in DD-PBE0 and HISS, and in none in r²SCAN or HSE06. With no bar set, H⁻'s filled level there (at the 50 or so sites where it stood out from the valence band) was on average 27% shallower in HSE06 than a measured state that grows with H but may be OH's, and 3 to 6% deeper in HISS and DD-PBE0. Five of hydrogen's harmonic wavenumbers in crystalline ZnO and In₂O₃ were 5.3% from measured ones in r²SCAN (root mean square, with the stretches' anharmonicity taken out), which just misses our bar of 5%. HSE06's gap of amorphous InGaZnO₄ is 21% under measured ones, and DD-PBE0's and HISS's are 8 to 9% over.", "cell": {"name": "cell 2", "atoms": "In12 Zn60 O78", "side_Å": 12.24, "film's_density_g/cm³": 5.92, "defects_per_cm³": "5e+20"}, "table_in_r²SCAN": {"columns": "the O and its metals; and at its lowest minimum, H's distances to that O and to the next in Å, the furthest move of an atom of the film in Å, and the energy. Energies are in eV, over the table's lowest.", "rows": ["72 Zn4 0.980 1.92 1.4 0.52", "73 InZn3 0.992 1.67 0.5 1.08", "74 Zn4 0.977 2.11 1.0 1.47", "75 In2Zn 0.999 1.70 0.4 0.52", "76 InZn4 1.004 1.66 0.8 1.11", "77 InZn3 1.007 1.66 1.3 0.85", "78 InZn3 1.000 1.65 0.6 1.05", "79 InZn4 1.005 1.67 0.8 1.35", "80 Zn4 0.967 2.52 0.6 1.17", "81 Zn4 1.064 1.44 0.6 0.67", "82 Zn4 1.044 1.44 0.8 0.74", "83 InZn3 0.973 1.84 0.9 0.56", "84 In2Zn2 0.970 2.62 0.9 0.77", "85 Zn4 1.051 1.47 0.9 0.38", "86 In2Zn2 0.972 2.19 0.4 1.15", "87 InZn3 0.975 2.16 0.7 0.81", "88 In2Zn2 0.969 2.58 0.4 0.96", "89 In2Zn2 0.991 1.73 0.5 0.59", "90 Zn4 0.983 1.83 1.3 0.79", "91 InZn3 0.994 1.76 0.5 0.80", "92 InZn3 0.980 2.11 1.2 0.69", "93 Zn4 0.968 2.65 1.1 0.60", "94 Zn4 0.997 1.64 1.1 0.38", "95 InZn3 0.966 2.42 1.0 0.52", "96 Zn4 1.014 1.63 1.1 0.77", "97 Zn4 0.977 2.01 0.7 0.78", "98 Zn4 0.993 1.81 1.3 0.96", "99 Zn4 0.968 2.46 1.2 0.16", "100 Zn4 0.984 1.92 0.6 0.97", "101 In3Zn2 0.974 2.30 0.4 0.78", "102 InZn3 0.999 1.69 1.0 0.86", "103 Zn4 0.968 2.51 0.3 0.89", "104 In2Zn2 1.008 1.58 0.6 0.98", "105 Zn4 0.983 1.72 0.3 0.00", "106 Zn4 0.975 2.11 1.6 0.61", "107 InZn3 0.995 1.71 0.5 0.77", "108 InZn3 1.014 1.70 1.3 1.00", "109 InZn3 0.970 2.23 0.9 1.48", "110 InZn3 1.045 1.49 0.7 1.21", "111 InZn3 0.981 1.84 1.4 1.42", "112 Zn4 0.970 2.30 0.6 1.26", "113 Zn4 0.970 2.46 1.2 1.16", "114 In3Zn 0.977 1.97 0.4 1.10", "115 InZn3 1.014 1.66 1.3 0.91", "116 Zn4 0.989 2.04 1.2 1.65", "117 Zn4 1.021 1.54 0.8 0.28", "118 InZn3 0.986 1.83 0.6 0.74", "119 InZn3 1.000 1.71 0.6 1.33", "120 In3Zn 0.978 1.91 0.7 0.84", "121 InZn3 0.980 1.99 0.8 1.73", "122 InZn3 0.974 2.27 0.8 1.43", "123 InZn3 1.002 1.76 0.7 0.75", "124 In2Zn2 1.023 1.54 0.6 1.05", "125 Zn4 0.985 1.92 0.6 1.48", "126 InZn3 0.979 1.86 0.4 0.95", "127 InZn3 1.020 1.52 1.4 0.49", "128 InZn3 0.991 1.69 1.3 1.03", "129 InZn3 0.974 2.35 0.6 1.21", "130 Zn4 0.983 1.83 0.3 1.39", "131 InZn3 0.977 2.12 0.6 0.70", "132 InZn3 1.017 1.59 1.0 1.36", "133 InZn3 1.028 1.52 0.8 1.18", "134 In2Zn2 0.999 1.72 0.9 0.93", "135 InZn3 1.011 1.70 1.4 1.05", "136 InZn3 0.981 2.02 1.3 1.09", "137 Zn4 0.973 2.14 1.1 0.99", "138 InZn3 0.978 2.06 0.6 0.69", "139 InZn3 0.967 2.56 0.8 1.14", "140 Zn4 0.972 2.26 0.3 0.34", "141 InZn3 0.971 2.27 1.3 0.63", "142 Zn4 0.999 1.62 0.3 1.08", "143 InZn3 0.995 1.62 0.5 1.04", "144 Zn5 0.996 1.58 0.4 0.64", "145 In2Zn2 0.984 1.82 0.4 1.46", "146 Zn4 0.976 2.13 1.3 1.18", "147 InZn3 0.985 1.84 0.6 1.42", "148 Zn4 0.986 1.73 1.1 0.70", "149 InZn3 1.011 1.60 0.8 0.72"], "mean_eV": 0.93, "standard_deviation_eV": 0.35, "mean_by_metals_eV": {"Zn4": "0.83 at 28 sites", "In2Zn2": "0.99 at 8 sites", "InZn3": "0.99 at 35 sites"}}, "cell's_gap_eV": {"r²SCAN": 0.86, "HSE06": 1.95, "DD-PBE0": 2.67, "HISS": 2.81, "HSE06, relaxed": 1.99}, "lowest_at_charge_+1": [{"site": "O 105 (Zn4)", "its_metals_in_the_perfect_film_(and_how_many_O_each_has)": "Zn at 1.95 Å (5 O), Zn at 1.96 Å (4 O), Zn at 2.01 Å (4 O), Zn at 2.33 Å (5 O)", "hydrogen_is": "a hydroxyl", "hydrogen": [{"nearest_O_Å": 0.984, "next_O_Å": 1.72, "between_those_O_Å": 2.68, "nearest_O's_metals": "Zn at 2.01 Å (5 O), Zn at 2.03 Å (4 O), Zn at 2.19 Å (4 O)", "Bader_charge_e": 0.6}], "H's_wavenumbers_cm⁻¹": [3294, 1059, 880], "film's_change": {"furthest_move": "Zn by 0.28 Å", "bonds_broken": "1 Zn–O"}, "atoms_within_3.5_Å_xyz": "H 0.00 0.00 0.00; O -0.35 0.53 0.75; O 0.48 -1.28 -1.03; Zn 0.82 -2.00 0.87; Zn -1.00 2.30 0.06; Zn 1.07 0.11 -2.36; Zn 1.02 0.92 2.20; Zn -1.49 -1.52 -1.51; Zn -1.44 -0.56 2.31; O 1.80 -0.88 2.27; O -0.87 -2.42 1.92; O 0.98 2.99 -0.67; O -2.87 -1.85 -0.23; O -2.99 1.75 0.44", "formation_energy_eV": {"r²SCAN": -1.43, "HSE06": -1.29, "DD-PBE0": -0.99, "HISS": -1.06, "HSE06, relaxed": -1.28}}, {"site": "O 99 (Zn4)", "its_metals_in_the_perfect_film_(and_how_many_O_each_has)": "Zn at 1.94 Å (4 O), Zn at 1.99 Å (4 O), Zn at 2.07 Å (4 O), Zn at 2.24 Å (5 O)", "hydrogen_is": "a hydroxyl", "hydrogen": [{"nearest_O_Å": 0.968, "next_O_Å": 2.46, "between_those_O_Å": 3.04, "nearest_O's_metals": "Zn at 2.00 Å (4 O), Zn at 2.05 Å (4 O), Zn at 2.34 Å (5 O)", "Bader_charge_e": 0.56}], "H's_wavenumbers_cm⁻¹": [3713, 847, 559], "film's_change": {"furthest_move": "Zn by 1.24 Å", "move_over_0.5_Å": "1 Zn", "bonds_broken": "1 Zn–O", "bonds_made": "1 Zn–O"}, "atoms_within_3.5_Å_xyz": "H 0.00 0.00 0.00; O 0.40 -0.54 0.70; Zn 2.30 -0.81 0.13; O -2.33 -0.44 -0.62; Zn -1.78 -1.24 1.21; Zn 0.36 0.60 2.39; Zn -1.83 1.21 -1.51; O -0.56 2.57 -0.84; O 1.20 2.21 1.75; O -1.63 0.35 2.59; O 2.88 0.85 -0.71; In 1.53 2.70 -0.36; O -0.65 -2.07 -2.42; O 2.08 -2.48 -0.96; Zn 0.31 -3.21 -1.16; O -0.83 0.92 -3.21; Zn 0.33 -0.77 -3.39", "formation_energy_eV": {"r²SCAN": -1.26, "HSE06": -1.11, "DD-PBE0": -0.81, "HISS": -0.88}, "notes": ["Converging it again in HSE06 moved an atom by 0.9 Å, to another structure, so that has no value."]}], "lowest_H⁻_at_charge_−1,_from_147_starts": [{"hydrogen_is": "H on metal", "hydrogen": [{"nearest_O_Å": 2.56, "its_metals": "Zn at 1.66 Å (3 O), Zn at 1.68 Å (3 O)", "Bader_charge_e": -0.42}], "H's_wavenumbers_cm⁻¹": [1454, 1302, 576], "film's_change": {"furthest_move": "O by 1.51 Å", "move_over_0.5_Å": "3 O, 1 In and 3 Zn", "bonds_broken": "1 In–O and 4 Zn–O", "bonds_made": "1 In–O and 3 Zn–O"}, "atoms_within_3.5_Å_xyz": "H 0.00 0.00 0.00; Zn -1.55 -0.35 -0.48; Zn -0.45 1.21 1.08; O -1.26 -2.17 0.51; O 1.41 1.72 1.32; Zn 0.69 -2.42 0.68; In 2.35 1.09 -0.44; O 1.38 0.62 -2.16; O -1.47 2.41 -0.02; O -1.29 -1.11 -2.27; O 1.39 -2.45 -1.13; O -1.41 0.55 2.65; In 0.83 -1.28 -2.87; O -3.31 -0.12 0.28; O 1.31 -1.90 2.48", "formation_energy_eV": {"r²SCAN": 1.33, "HSE06": 1.18, "DD-PBE0": 0.85, "HISS": 0.72, "HSE06, relaxed": 1.16}}, {"hydrogen_is": "H on metal", "hydrogen": [{"nearest_O_Å": 2.332, "its_metals": "Zn at 1.61 Å (3 O), Zn at 1.70 Å (3 O)", "Bader_charge_e": -0.41}], "H's_wavenumbers_cm⁻¹": [1620, 1152, 726], "film's_change": {"furthest_move": "O by 0.38 Å"}, "atoms_within_3.5_Å_xyz": "H 0.00 0.00 0.00; Zn -0.97 -0.59 1.14; Zn 0.02 -1.10 -1.30; O 0.69 0.26 2.21; O 0.49 0.63 -2.28; O -2.27 0.10 -0.94; O 1.64 -2.00 -0.45; Zn 0.78 2.11 1.59; Zn 2.00 1.48 -1.35; In 2.27 -0.86 1.45; O -0.79 -2.52 1.52; O 3.15 0.42 -0.07; In -1.56 1.52 -2.34; O 1.55 2.89 -0.07; O -1.21 -2.54 -1.81; O -1.16 2.52 2.01; O -2.63 -0.49 2.15", "formation_energy_eV": {"r²SCAN": 1.43, "HSE06": 1.23, "DD-PBE0": 0.9, "HISS": 0.79, "HSE06, relaxed": 1.21}}], "level_(+1/−1)_with_H⁻_alone_at_−1,_from_the_conduction_edge_eV": {"r²SCAN": 1.38, "HSE06": 1.24, "DD-PBE0": 0.92, "HISS": 0.89, "HSE06, relaxed": 1.22}, "methods_agree_on_its_sign": true, "lowest_hydroxyls_beside_two_trapped_electrons_at_charge_−1,_from_405_starts": [{"hydrogen_is": "a hydroxyl", "hydrogen": [{"nearest_O_Å": 1.008, "next_O_Å": 1.61, "between_those_O_Å": 2.59, "nearest_O's_metals": "Zn at 2.00 Å (3 O), Zn at 2.03 Å (4 O), Zn at 2.08 Å (5 O)", "Bader_charge_e": 0.61}], "trapped_electrons": {"of_the_highest_filled_level": "In with 3 O has 20% (and gains 0.68 e), Zn with 3 O has 16% (and gains 0.35 e)", "closest_of_those_metals": "In–Zn at 2.60 Å, against 3.46 in the perfect film"}, "H's_wavenumbers_cm⁻¹": [2866, 1139, 920], "film's_change": {"furthest_move": "O by 1.27 Å", "move_over_0.5_Å": "1 O and 1 Zn", "bonds_broken": "1 In–O and 1 Zn–O"}, "atoms_within_3.5_Å_xyz": "H 0.00 0.00 0.00; O -0.86 -0.48 -0.19; O 1.31 0.59 0.74; Zn -0.31 -2.01 0.97; Zn 0.20 2.27 0.51; Zn -2.48 0.54 0.48; Zn 2.58 0.47 -0.68; O -1.36 1.55 1.81; O 0.00 2.44 -1.54; Zn -1.77 -1.32 -1.86; O 1.73 -0.09 -2.36; O 0.31 -1.29 2.71; Zn 1.98 -0.34 2.32; O 1.34 -2.89 0.30; In 0.08 0.89 -3.09; Zn -1.02 0.09 3.05; O -1.94 0.55 -2.65; In 1.75 -2.36 -1.79; O -0.30 -2.58 -2.31", "formation_energy_eV": {"r²SCAN": 1.31, "HSE06": 1.12, "DD-PBE0": 0.8, "HISS": 0.84, "HSE06, relaxed": 1.09}, "notes": ["Here, in r²SCAN, the highest filled level lies over the conduction edge or within 0.3 eV of it, so in a larger cell the band may take its electrons."]}, {"hydrogen_is": "a hydroxyl", "hydrogen": [{"nearest_O_Å": 1.065, "next_O_Å": 1.35, "between_those_O_Å": 2.41, "nearest_O's_metals": "Zn at 1.95 Å (3 O), In at 2.11 Å (5 O), Zn at 2.18 Å (5 O)", "Bader_charge_e": 0.63}], "trapped_electrons": {"of_the_highest_filled_level": "Zn with 3 O has 16% (and gains 0.55 e), Zn with 3 O has 13% (and gains 0.37 e), Zn with 3 O has 11% (and gains 0.27 e)", "closest_of_those_metals": "Zn–Zn at 2.41 Å, against 3.18 in the perfect film"}, "H's_wavenumbers_cm⁻¹": [1909, 1367, 1245], "film's_change": {"furthest_move": "O by 1.59 Å", "move_over_0.5_Å": "2 O and 1 Zn", "bonds_broken": "4 Zn–O", "bonds_made": "1 Zn–O"}, "atoms_within_3.5_Å_xyz": "H 0.00 0.00 0.00; O 0.78 0.71 0.15; O -1.06 -0.82 -0.17; Zn -1.94 0.47 -1.34; Zn 1.88 -0.18 1.50; In -0.29 2.41 0.83; Zn 1.48 1.08 -1.88; O -0.47 1.37 -2.21; Zn -0.52 -2.39 -1.13; O 0.38 -1.21 2.54; In -1.34 -1.97 1.54; O -2.32 1.85 0.01; O 0.95 -2.96 0.02; O -1.31 1.63 2.55; O 2.07 -0.83 -2.44; Zn 2.40 -2.14 -1.00", "formation_energy_eV": {"r²SCAN": 1.41, "HSE06": 1.25, "DD-PBE0": 0.94, "HISS": 0.98, "HSE06, relaxed": 1.22}, "notes": ["Here, in r²SCAN, the highest filled level lies over the conduction edge or within 0.3 eV of it, so in a larger cell the band may take its electrons."]}, {"hydrogen_is": "a hydroxyl", "hydrogen": [{"nearest_O_Å": 1.027, "next_O_Å": 1.55, "between_those_O_Å": 2.54, "nearest_O's_metals": "Zn at 1.93 Å (3 O), Zn at 1.96 Å (4 O), Zn at 2.14 Å (4 O)", "Bader_charge_e": 0.63}], "trapped_electrons": {"of_the_highest_filled_level": "In with 4 O has 20% (and gains 0.70 e), Zn with 3 O has 8% (and gains 0.18 e)", "closest_of_those_metals": "In–Zn at 2.88 Å, against 3.44 in the perfect film"}, "H's_wavenumbers_cm⁻¹": [2578, 1142, 1030], "film's_change": {"furthest_move": "O by 1.15 Å", "move_over_0.5_Å": "1 O and 1 Zn", "bonds_broken": "1 In–O and 1 Zn–O"}, "atoms_within_3.5_Å_xyz": "H 0.00 0.00 0.00; O -0.37 -0.27 0.92; O 0.68 0.85 -1.10; Zn -1.02 1.47 1.44; Zn 1.30 -0.76 -2.01; Zn 1.33 -0.30 2.22; Zn -1.45 -1.86 1.31; Zn 2.44 1.37 -0.38; O 0.50 -2.44 -1.53; O -1.70 2.38 -0.18; O 2.18 1.38 1.62; O 2.01 -1.88 1.41; In -0.41 2.45 -1.87; Zn 0.98 -3.08 0.30; O 3.04 -0.42 -1.13; O -2.31 -2.50 -0.34", "formation_energy_eV": {"r²SCAN": 1.42, "HSE06": 1.23, "DD-PBE0": 0.93, "HISS": 1.09, "HSE06, relaxed": 1.15}, "notes": ["Here, in r²SCAN and HSE06, the highest filled level lies over the conduction edge or within 0.3 eV of it, so in a larger cell the band may take its electrons.", "Converging it again in HSE06 moved an atom by 0.7 Å, to another structure, whose energy is the one given."]}], "that_level_with_the_lower_of_H⁻_and_a_hydroxyl_beside_two_trapped_electrons_eV": {"r²SCAN": 1.37, "HSE06": 1.21, "DD-PBE0": 0.9, "HISS": 0.89, "HSE06, relaxed": 1.18}, "methods_agree_on_that_one's_sign": true, "note_on_it": "In r²SCAN it rests on a shallow trap, whose electrons the band may take in a larger cell.", "notes": ["The defect was undone at 43 minima of charge +1, and the film gained under 0.05 eV at each."], "run_times": ["rough r²SCAN relaxations of a search, in our DFT code, 173 runs (150 to 151 atoms): 68 to 2,159 s each on 4 vCPUs (AMD EPYC, Intel Xeon).", "r²SCAN single points at the search's sites, with the search for lower states, in our DFT code, 4 runs (151 atoms): 868 to 3,840 s each on 8 vCPUs (AMD EPYC, Intel Xeon).", "r²SCAN relaxation and single point, in our DFT code, 12 runs (150 to 151 atoms): 189 to 393 s each on 8 vCPUs (AMD EPYC, Intel Xeon).", "single points in HSE06, DD-PBE0, HISS, with the search for lower states, in our DFT code, 25 runs (150 to 151 atoms): 35 to 59 s each on one H100.", "HSE06 relaxation and single point, in our DFT code, 12 runs (150 to 151 atoms): 19 to 35 s each on one H100.", "single points in r²SCAN, HSE06, DD-PBE0, HISS, with the search for lower states, in our DFT code (150 atoms): 101 s on one H100.", "single points in HSE06, with the search for lower states, in our DFT code (150 atoms): 36 s on one H100.", "the whole cell's rough r²SCAN force constants, by finite differences, in our DFT code, 17 runs (151 atoms): 104 to 158 s each on one H100.", "the whole cell's rough r²SCAN force constants, by finite differences, in our DFT code, 2 runs (151 atoms): 5,059 to 7,525 s each on 4 vCPUs (AMD EPYC).", "r²SCAN saddle search and single point, in our DFT code, 13 runs (151 atoms): 190 to 389 s each on 8 vCPUs (AMD EPYC, Intel Xeon).", "HSE06 saddle search and single point, in our DFT code, 13 runs (151 atoms): 22 to 37 s each on one H100.", "the molecule H₂ in each method, in our DFT code (2 atoms): 64 s on one H200.", "r²SCAN force constants by finite differences, in our DFT code, 11 runs (151 atoms): 131 to 837 s each on 8 vCPUs (AMD EPYC, Intel Xeon)."]}